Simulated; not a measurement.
{"formula": "SrF2", "space_group": "Pnma", "property": "refractive index and optical absorption", "method": {"name": "r²SCAN by independent particles, moved to HSE06's gap, without excitons, local fields, phonons or spin–orbit coupling", "program": "dft", "known_error": "In our tests on 54 crystals with direct gaps over 1.2 eV, it missed the refractive index measured below the gap by 3% on average, while Abbe numbers were about a quarter too high, and absorption near the edge was often only half the measured."}, "notes": ["The onsets rest on HSE06's gap, which is too narrow in such halides, and leave out excitons, which lower a real edge and so take back part of that error. In our tests on five, that gap lay from 1.5 eV under the measured edge of absorption to 0.3 above it.", "The remaining notes are on the crystal's structure and ground state.", "A crystal with this formula and space group has been made, but this one began from another, predicted structure, and needn't have the same arrangement of atoms.", "The gap of a halide in r²SCAN is typically 25 to 35% too narrow, by our tests."], "structure": {"cell": {"a": 6.282, "b": 3.779, "c": 7.42}, "sites": [["Sr", "4c", 0.2482, 0.25, 0.1144], ["F", "4c", 0.357, 0.25, 0.4286], ["F", "4c", 0.474, 0.25, 0.832]], "relaxed_in": "r²SCAN", "starting_structure": "a calculated one from the Materials Project"}, "values": {"refractive_index_at_long_wavelengths": 1.5, "electronic_permittivity": 2.26, "refractive_index_at_589_nm": 1.51, "birefringence_at_long_wavelengths": 0.003, "birefringence_at_589_nm": 0.003, "abbe_number": 110, "onset_of_direct_absorption_at_1_per_μm_eV": 9.46, "onset_above_band_gap_eV": 0.04, "onset_of_direct_absorption_at_10_per_μm_eV": 10.12, "direct_absorption_at_589_nm_per_μm": 0, "efficiency_of_an_ideal_solar_cell_0.5_μm_thick_by_direct_absorption_percent": 0.0}, "measured": ["Measured on SrF2 (Fm-3m): electronic permittivity 2.08 (square of refractive index, labelled sodium D line).", "Measured on SrF2 (fluorite, Fm-3m): electronic permittivity 2.07.", "Measured: refractive index 1.482 (PbCl2 type, at 589 nm).", "Measured: refractive index 1.482 (at 589 nm, 9-coordinate polymorph).", "Measured: refractive index 1.482 (at 589 nm, cation coordination 9, mean if anisotropic)."], "ground_state": {"method": "r²SCAN", "program": "dft", "energy_above_hull_meV_per_atom": 27, "magnetic_order": "none"}, "notes_on_the_results": {"notes": ["Every transition is moved up by 1.27 eV, which makes the least direct gap 9.42 eV, as in HSE06. That is also its band gap.", "The transition across r²SCAN's least direct gap, at Γ, is allowed: its Kane energy 2|p|²/m is 2.60 eV, as a mean over polarisations (0.00 along a, 0.00 along b and 7.8 along c). Another strong transition lies only 0.06 eV higher, and isn't counted.", "The polarisations' onsets lie close together: their spread, from where one reaches 1 per μm to where all do, is 0.06 eV.", "Up to 16 eV, the mean ε₂, smoothed by 0.1 eV, has peaks of 3.3 at 11.9 eV and 3.1 at 13.1 eV.", "The remaining notes are on the crystal's structure and ground state.", "The crystal lies 27 meV per atom above another structure of this formula, a measured one (COD 9009043) in space group Fm-3m."]}, "run_times": {"this_property": ["HSE06 single point with band energies (12 atoms, 45 k-points, bands at 7 k-points): 11 s on 16 vCPUs (AMD EPYC).", "r²SCAN single point with independent-particle optics (12 atoms, 108 k-points, 114 bands, k·p interpolation between the k-points): 1.9 min on 4 vCPUs (Intel Xeon).", "r²SCAN single point with independent-particle optics (12 atoms, 108 k-points, 1 k-point for the optics, 51 empty bands): 19 s on 4 vCPUs (Intel Xeon).", "Together these used 12 vCPU-minutes."]}}